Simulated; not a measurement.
{"material": "amorphous Si₀.₅Sm₀.₅O₁.₂₇N₀.₃₂ on GaN", "family": "amorphous insulators on GaN and silicon carbide", "design": {"channel": "GaN", "host": "Sm", "guest": "Si", "share": 0.5, "nitrogen": 0.2}, "what": "band alignment of amorphous Si₀.₅Sm₀.₅O₁.₂₇N₀.₃₂ on GaN(0001)", "method": "The line-up is the mean of 10 stacks in r²SCAN, and the insulator's edges are the median of 6 vibrating cells in dielectric-dependent PBE0. All were quenched with the learned potential PET-MAD. The channel's edges are HSE06's, with spin–orbit coupling. The code is our DFT code, but for the channel's lattice and spin–orbit shift and the permittivity, which are VASP's. The interfaces are abrupt, with no interlayer. A stack has a gap if r²SCAN gives it over 0.3 eV at its one k-point. The others are averaged in, and the barriers are unsound if they are the majority. The optical permittivity is from r²SCAN in VASP.", "check_against_measurements": {"summary": "Barriers for holes were compared with 18 photoemission values from three groups, mostly of simple oxides on GaN. A change of insulator within one group's values was 0.63 eV off, against 1.03 eV for predicting no change, but among the metal oxides alone it was hardly better than predicting no change. Barriers for electrons failed the same check (1.6 eV off, no better than no change), and oxynitrides, the interface's own dipole and the other properties are unchecked.", "properties": {"barrier for holes": {"bar": "missed, with an error in a change of 0.63 eV, where 0.5 was allowed and predicting no change gives 1.03", "least_change_taken_as_resolved": "0.65 eV"}}, "failed": {"barrier for electrons": "an error in a change of 1.63 eV, against a bar of 0.50 and 1.60 for predicting no change"}}, "known_limit": "Against 12 measured cases on GaN and SiC, ten of this method's conduction edges were within about 0.8 eV, as often high as low. MgO's was about 3 eV too low, and that of an oxide of Al and Ti 1.5 eV too high. So a change in the barrier for electrons between insulators was no better than predicting none. Where our DFT code holds a lanthanide's 4f shell in the core, it uses pslibrary's PAW files with an added f projector. That projector was set by agreement with VASP, so a repeat in VASP isn't wholly independent.", "caveats": ["The learned potential treated Sm as Y. DFT has Sm with its 4f shell in the core, so the edges leave out any 4f levels.", "By our own rule, a cell is partly crystallised if its cations' strongest Bragg peak is over half a perfect crystal's. Glassy ones have 0.15 to 0.4 of it, and some lie between.", "The hybrid's gaps of these glasses can miss those of real films by about 2 eV either way. Silica's is 9.9 eV against a measured 8.9 (Afanas'ev and Stesmans, 2000), and MgO's barriers on GaN are 2.3 eV for holes and 0.1 for electrons, against a measured 1.2 and 2.8 (Supardan and colleagues, 2019)."], "against_photoemission": "This very pair wasn't compared. In the check's SiO₂ on GaN, the barrier for holes is within 0.1 eV of the median of 2 series of measurements (whose values span 1.2 eV). Nitrogen moves the valence edge, and this design may miss by another amount.", "percent_of_stacks_with_a_gap": 100.0, "channel_gap_ev": 3.154, "values": {"electron_barrier_ev": 2.065, "hole_barrier_ev": 0.214, "insulator_gap_ev": 5.434, "density_g_cm3": 5.088, "optical_permittivity": 3.436}, "standard_errors_of_sampling": {"electron_barrier_ev": 0.167, "hole_barrier_ev": 0.228, "insulator_gap_ev": 0.195, "density_g_cm3": 0.044, "optical_permittivity": 0.026}, "partly_crystallised_but_counted_with_the_rest": {"stacks": "0 of 10", "cells_of_the_glass": "0 of 6"}, "definitions": "The barrier for holes is the channel's valence edge less the insulator's, and that for electrons is the insulator's conduction edge less the channel's. By our own rule, the glass's valence edge passes over one filled level for every 20 anions, which in oxides usually puts it 0.2 to 0.7 eV under the highest, and with nitrogen can put it further. Its conduction edge passes over up to as many empty levels that are spread over fewer than ten atoms.", "run_times": ["r²SCAN and HSE06 on the channel's crystal in our DFT code (4 atoms): 11 s on 16 vCPUs (Intel Xeon).", "melt, quench and vibrations of the glass with PET-MAD, 6 runs (109 atoms): 1,698 to 2,359 s each on 4 vCPUs (AMD EPYC).", "r²SCAN relaxation of the glass in our DFT code, 6 runs (109 atoms): 157 to 579 s each on 16 vCPUs (AMD EPYC, Intel Xeon).", "levels of the glass in our DFT code, once with HSE06 and twice with dielectric-dependent PBE0, 6 runs (109 atoms): 177 to 545 s each on 16 vCPUs (AMD EPYC, Intel Xeon).", "melt and quench of the insulator on the channel with PET-MAD, 10 runs (290 atoms): 582 to 1,493 s each on 16 vCPUs (AMD EPYC, Intel Xeon).", "r²SCAN relaxation of the stack in our DFT code, 10 runs (380 atoms): 425 to 920 s each on 16 vCPUs (AMD EPYC, Intel Xeon)."]}